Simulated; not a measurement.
{"material": "amorphous SiO₂/largely crystalline HfO₂ with an oxide layer of 75% Dy and 25% Al", "family": "dipole layers between amorphous silica and largely crystalline hafnia", "design": {"dopant": "Dy", "codopant": "Al", "share": 25}, "added_cations_1e14_per_cm2": {"Al": 1.81, "Dy": 5.44}, "method": "Learned potentials made this structure. NEP89 quenched the two films, and PET-MAD relaxed them, and then, with every mass set to 25 u, melted the middle of the stack at 5000 K, held it at 3200 K for 4.5 ps, cooled it to 1400 K in 9 ps and then to 100 K, and relaxed it. r²SCAN in our DFT code at 500 eV (PAW, Γ point, dipole correction) then relaxed it for up to 12 steps, towards 0.12 eV/Å. Atoms tagged 0 stayed where the potentials put them, and those tagged 2 moved as one body. The undoped stacks' and crystalline oxides' values were calculated beforehand in our DFT code, with the same PAW files. A threshold shift is the vacuum step of a blank, which is the same stack with a layer of HfO₂, less this stack's. The learned potential is poor for open 4f shells, so it melted Y in place of Dy, and only the DFT relaxation tells the two apart. There Dy is trivalent, with its 4f electrons held in the core, so their levels are left out of the gap.", "check_against_measurements": "This method missed its check: for six elements, differences between mean shifts were 0.32 V off, where 0.25 was allowed and predicting no change gives 0.44. That supports a large change's direction, and not its size. The other quantities are unchecked. Measured with Al alone, in other stacks: +40 mV for each 10¹⁴/cm² (Suarez-Segovia et al., IEEE Electron Device Letters), and +0.12 V for 0.56 nm of its oxide (Zheng et al., IEEE Transactions on Electron Devices, 2022). Measured with Dy alone, in other stacks: about −0.25 V from a 1 nm cap, of which an unknown share reached the interface (Van Elshocht et al., Journal of Vacuum Science and Technology B 27, 209, 2009).", "limits": "There is no silicon channel, gate metal or fixed charge, and the layer was put at the interface by hand. The potentials have no explicit long-range electrostatics. PET-MAD's energies favour large dipoles more than r²SCAN's do, so it probably exaggerates differences between layers. The slab's free faces can set its gap. The melt's height is fixed by an assumed volume for each oxide, which the added thickness mostly repeats.", "note": "This is one small glass. Its step scatters from glass to glass by 0.6 to 1.2 V, depending on the layer, so only the mean of many is a prediction. A state's shares are as our DFT code divides it among the atoms, and another division would give other shares.", "caution": "Some of these results are doubtful; see the notes after them.", "zero_of_the_shifts": "The blank only adds HfO₂ to HfO₂, which should shift nothing, yet its vacuum step lies 0.26 ± 0.05 V from that of the stack with no layer, for an unknown cause. So the zero of these shifts is unsure by about that much, and those from the blank were mostly more negative than the measured ones.", "threshold_shift_of_all_cells_V": {"mean": -0.287, "standard_error": 0.082, "cells": 128, "mean_from_the_stack_with_no_layer": -0.023}, "r2SCAN": {"vacuum_step_hafnia_less_silica_eV": -0.127, "slab_gap_eV": 3.663, "highest_filled_state_shares": {"Si": 0.0, "O": 0.95, "Hf": 0.05, "Dy": 0.0, "Al": 0.0}, "lowest_empty_state_shares": {"Si": 0.06, "O": 0.54, "Hf": 0.07, "Dy": 0.33, "Al": 0.0}, "threshold_shift_V": -1.956, "largest_force_left_eV_per_angstrom": 0.103, "dopants": {"Al": {"effective_coordination_number": 5.0, "oxygen_bond_angstrom": 1.863, "share_of_its_oxygens_on_Si": 0.27, "share_of_its_oxygens_on_Hf": 0.91}, "Dy": {"effective_coordination_number": 5.01, "oxygen_bond_angstrom": 2.266, "share_of_its_oxygens_on_Si": 0.48, "share_of_its_oxygens_on_Hf": 0.64}}, "Si_O_Si_bridges": 41, "oxygens_on_one_Si": 14, "O_O_bonds": 0}, "structure_from_the_learned_potentials": {"cell_angstrom": [10.5, 10.5, 29.0], "elements": "Si Si Si O O Si O Si O O O O O Si O Si O Si O O O Si O O Si O O O O O Si Si Si O Si Si O Si O O O O Si O Si O O O O O Si Si O O O Si Si O O O Si O O Si O O O O O O O O Hf O O O Hf O O O O O O O O O O O Hf Hf O O O O Hf O Hf Hf Hf Hf Hf O O O O Hf O Hf O Hf Hf O O O O Hf O O Hf O Hf Hf Hf O O Hf Hf O Hf Hf O O O O Hf O O O O O O O O O O O O O Dy Dy O Al O O Dy O O Dy Dy O Dy O Al O", "tags": "10000010011110101010001000001111110011000001101000111111111011110110100012221221221222211111122111212121121212221121112221122111221221211122122111111111111111111111", "positions_angstrom": [[2.112, 6.049, 11.1], [4.351, 6.326, 8.983], [2.448, 8.462, 8.134], [2.838, 4.144, 6.294], [7.627, 9.33, 5.436], [5.653, 1.527, 7.884], [5.206, 0.742, 9.231], [7.677, 0.293, 6.131], [6.146, 0.677, 6.564], [2.273, 6.204, 12.7], [1.716, 4.494, 10.771], [3.573, 6.354, 10.424], [7.688, 9.998, 14.642], [7.079, 5.138, 6.236], [8.573, 10.164, 12.15], [1.261, 4.443, 6.544], [0.77, 2.332, 9.944], [0.442, 7.311, 6.485], [5.431, 0.428, 12.531], [1.574, 8.473, 6.751], [0.241, 3.421, 5.743], [9.214, 2.897, 6.059], [7.399, 3.694, 11.19], [8.537, 1.519, 5.4], [8.112, 7.9, 6.066], [5.745, 7.101, 8.825], [7.882, 7.853, 7.687], [10.353, 6.924, 7.936], [9.606, 4.315, 9.859], [0.505, 0.178, 11.275], [0.093, 7.71, 9.415], [9.536, 10.22, 10.784], [9.493, 4.81, 13.695], [0.716, 6.745, 10.562], [7.291, 6.694, 8.676], [4.309, 4.074, 6.973], [5.977, 5.775, 13.588], [8.584, 9.207, 13.57], [3.362, 9.729, 8.482], [4.557, 2.524, 7.285], [8.149, 4.062, 5.675], [8.451, 0.153, 7.548], [8.473, 1.536, 8.417], [9.481, 8.764, 10.039], [3.887, 10.477, 9.772], [7.405, 5.312, 7.828], [1.345, 8.698, 9.262], [3.285, 7.091, 8.048], [7.002, 2.208, 8.487], [9.685, 7.836, 5.632], [6.354, 7.326, 13.665], [8.443, 4.86, 10.838], [7.928, 6.28, 10.118], [1.914, 2.203, 12.481], [0.017, 5.928, 14.315], [0.465, 5.816, 15.918], [4.613, 9.531, 12.406], [8.795, 0.961, 9.958], [0.678, 7.421, 16.098], [4.376, 4.826, 8.407], [1.528, 1.478, 11.115], [8.167, 4.548, 14.525], [2.902, 1.046, 10.397], [0.639, 3.908, 9.653], [0.984, 4.418, 8.164], [4.164, 9.337, 10.864], [5.441, 8.18, 12.655], [9.368, 2.627, 7.657], [10.09, 9.055, 14.15], [7.318, 6.586, 5.502], [1.026, 5.926, 5.906], [5.529, 4.662, 6.047], [2.993, 10.014, 19.8], [3.749, 6.45, 21.778], [6.237, 1.204, 23.537], [3.75, 9.95, 21.779], [6.985, 9.285, 16.475], [6.279, 6.451, 21.58], [1.032, 6.446, 21.601], [7.345, 10.241, 18.363], [6.236, 4.702, 23.534], [3.437, 1.196, 23.597], [5.65, 0.359, 16.384], [8.676, 8.198, 23.6], [0.991, 4.697, 23.557], [6.236, 8.207, 23.53], [9.006, 2.943, 21.785], [7.377, 5.686, 18.799], [9.298, 9.921, 18.975], [2.679, 6.074, 19.656], [4.848, 8.426, 20.054], [10.22, 4.518, 19.93], [4.687, 2.815, 17.703], [6.278, 9.957, 21.576], [2.288, 6.447, 23.18], [3.849, 6.765, 18.146], [2.964, 3.537, 16.924], [2.172, 8.108, 17.472], [10.124, 1.195, 22.08], [6.292, 4.068, 18.16], [7.529, 9.948, 23.165], [6.041, 7.796, 15.204], [1.033, 9.948, 21.599], [6.999, 2.45, 18.954], [1.218, 6.423, 18.325], [2.288, 2.946, 23.18], [10.046, 0.728, 16.324], [10.121, 4.695, 22.083], [6.045, 7.842, 17.591], [7.529, 6.448, 23.167], [2.288, 9.948, 23.181], [9.006, 9.946, 21.783], [9.492, 8.212, 19.9], [1.573, 9.632, 15.787], [6.281, 2.946, 21.577], [5.766, 1.084, 18.372], [9.83, 5.09, 16.794], [2.306, 8.142, 19.699], [7.529, 2.944, 23.166], [3.436, 8.197, 23.596], [4.868, 4.7, 22.061], [6.141, 4.225, 14.857], [5.762, 6.868, 19.358], [1.033, 2.942, 21.598], [3.752, 2.949, 21.781], [1.508, 0.7, 17.17], [0.816, 2.872, 19.468], [0.844, 2.744, 17.385], [4.866, 8.201, 22.059], [4.869, 1.2, 22.06], [4.619, 0.824, 19.925], [0.992, 8.199, 23.557], [8.675, 4.694, 23.598], [2.813, 1.737, 16.04], [10.122, 8.198, 22.082], [2.418, 4.116, 18.918], [9.978, 1.198, 19.809], [7.22, 3.414, 16.507], [0.993, 1.199, 23.557], [8.679, 1.194, 23.599], [6.354, 2.436, 13.922], [9.006, 6.447, 21.788], [3.435, 4.699, 23.595], [8.888, 8.785, 16.948], [3.343, 7.545, 15.786], [7.903, 7.748, 13.297], [10.365, 3.443, 14.026], [1.85, 4.911, 15.794], [9.544, 6.247, 18.828], [4.555, 1.214, 14.636], [4.032, 3.529, 14.741], [4.879, 6.983, 16.475], [5.298, 5.239, 16.512], [0.577, 9.514, 18.063], [9.359, 2.932, 16.054], [9.256, 5.275, 12.184], [3.434, 9.706, 13.504], [7.099, 1.75, 12.071], [2.092, 4.036, 13.601], [3.247, 9.857, 17.82], [1.993, 8.156, 14.188], [4.816, 5.111, 19.797], [10.248, 9.407, 15.956], [2.017, 1.193, 19.165]]}, "structure_after_r2SCAN": {"cell_angstrom": [10.5, 10.5, 29.0], "elements": "Si Si Si O O Si O Si O O O O O Si O Si O Si O O O Si O O Si O O O O O Si Si Si O Si Si O Si O O O O Si O Si O O O O O Si Si O O O Si Si O O O Si O O Si O O O O O O O O Hf O O O Hf O O O O O O O O O O O Hf Hf O O O O Hf O Hf Hf Hf Hf Hf O O O O Hf O Hf O Hf Hf O O O O Hf O O Hf O Hf Hf Hf O O Hf Hf O Hf Hf O O O O Hf O O O O O O O O O O O O O Dy Dy O Al O O Dy O O Dy Dy O Dy O Al O", "tags": "10000010011110101010001000001111110011000001101000111111111011110110100012221221221222211111122111212121121212221121112221122111221221211122122111111111111111111111", "positions_angstrom": [[2.081, 6.102, 11.09], [4.351, 6.326, 8.983], [2.448, 8.462, 8.134], [2.838, 4.144, 6.294], [7.627, 9.33, 5.436], [5.653, 1.527, 7.884], [5.208, 0.721, 9.202], [7.677, 0.293, 6.131], [6.146, 0.677, 6.564], [2.193, 6.317, 12.68], [1.685, 4.532, 10.805], [3.554, 6.355, 10.417], [7.562, 10.212, 14.446], [7.079, 5.138, 6.236], [8.566, 10.242, 12.068], [1.261, 4.443, 6.544], [0.756, 2.376, 10.023], [0.442, 7.311, 6.485], [5.427, 0.494, 12.394], [1.574, 8.473, 6.751], [0.241, 3.421, 5.743], [9.214, 2.897, 6.059], [7.416, 3.632, 11.179], [8.537, 1.519, 5.4], [8.112, 7.9, 6.066], [5.745, 7.101, 8.825], [7.882, 7.853, 7.687], [10.353, 6.924, 7.936], [9.586, 4.336, 9.802], [0.548, 0.184, 11.276], [0.079, 7.737, 9.4], [9.57, 10.266, 10.751], [9.422, 4.841, 13.62], [0.687, 6.759, 10.526], [7.291, 6.694, 8.676], [4.309, 4.074, 6.973], [6.029, 5.856, 13.552], [8.52, 9.338, 13.493], [3.362, 9.729, 8.482], [4.557, 2.524, 7.285], [8.149, 4.062, 5.675], [8.451, 0.153, 7.548], [8.473, 1.536, 8.417], [9.484, 8.8, 10.02], [3.872, 10.512, 9.751], [7.405, 5.312, 7.828], [1.341, 8.711, 9.252], [3.285, 7.091, 8.048], [7.002, 2.208, 8.487], [9.685, 7.836, 5.632], [6.323, 7.422, 13.596], [8.413, 4.827, 10.8], [7.898, 6.266, 10.114], [2.012, 2.173, 12.519], [-0.298, 6.114, 14.268], [0.3, 6.05, 15.808], [4.608, 9.602, 12.348], [8.887, 0.995, 9.908], [0.568, 7.661, 15.952], [4.376, 4.826, 8.407], [1.566, 1.499, 11.139], [8.086, 4.286, 14.3], [2.903, 1.126, 10.32], [0.624, 3.933, 9.666], [0.984, 4.418, 8.164], [4.065, 9.366, 10.846], [5.404, 8.227, 12.555], [9.368, 2.627, 7.657], [10.01, 9.232, 14.086], [7.318, 6.586, 5.502], [1.026, 5.926, 5.906], [5.529, 4.662, 6.047], [2.813, 10.298, 19.67], [3.595, 6.749, 21.608], [6.082, 1.503, 23.367], [3.595, 10.248, 21.61], [6.838, 9.49, 16.313], [6.125, 6.749, 21.41], [0.878, 6.745, 21.431], [7.196, 10.478, 18.151], [6.081, 5.0, 23.364], [3.283, 1.495, 23.428], [5.456, 0.521, 16.2], [8.522, 8.497, 23.43], [0.837, 4.996, 23.387], [6.082, 8.506, 23.36], [8.852, 3.242, 21.616], [7.212, 5.928, 18.696], [9.144, 10.208, 18.772], [2.473, 6.348, 19.528], [4.698, 8.709, 19.887], [10.08, 4.82, 19.766], [4.546, 3.003, 17.549], [6.124, 10.256, 21.406], [2.134, 6.746, 23.011], [3.695, 7.028, 18.041], [2.87, 3.833, 16.77], [2.069, 8.368, 17.338], [9.969, 1.494, 21.91], [6.104, 4.272, 18.176], [7.375, 10.247, 22.995], [5.944, 7.932, 15.098], [0.879, 10.247, 21.43], [6.809, 2.606, 18.831], [1.052, 6.71, 18.189], [2.134, 3.245, 23.01], [9.864, 0.921, 16.263], [9.966, 4.994, 21.913], [5.89, 8.082, 17.453], [7.375, 6.747, 22.997], [2.134, 10.246, 23.011], [8.851, 10.245, 21.614], [9.334, 8.522, 19.728], [1.483, 9.9, 15.628], [6.126, 3.245, 21.408], [5.564, 1.265, 18.194], [9.672, 5.339, 16.714], [2.154, 8.422, 19.554], [7.374, 3.243, 22.996], [3.282, 8.496, 23.427], [4.713, 4.999, 21.891], [5.997, 4.333, 14.852], [5.601, 7.129, 19.224], [0.879, 3.24, 21.428], [3.597, 3.248, 21.612], [1.348, 0.976, 17.026], [0.665, 3.165, 19.304], [0.678, 3.006, 17.243], [4.712, 8.5, 21.889], [4.714, 1.498, 21.89], [4.435, 1.106, 19.767], [0.838, 8.498, 23.388], [8.521, 4.993, 23.428], [2.616, 2.03, 15.876], [9.968, 8.496, 21.913], [2.275, 4.402, 18.743], [9.809, 1.488, 19.602], [7.106, 3.746, 16.492], [0.838, 1.498, 23.388], [8.524, 1.493, 23.429], [6.07, 2.512, 13.97], [8.852, 6.746, 21.618], [3.281, 4.998, 23.426], [8.732, 8.955, 16.789], [3.233, 7.787, 15.663], [7.862, 7.87, 13.249], [10.421, 3.587, 14.012], [1.702, 5.182, 15.658], [9.354, 6.536, 18.686], [4.267, 1.332, 14.506], [3.896, 3.767, 14.678], [4.734, 7.177, 16.369], [5.05, 5.413, 16.45], [0.42, 9.722, 17.848], [9.218, 3.132, 16.029], [9.243, 5.296, 12.106], [3.434, 9.824, 13.444], [7.133, 1.788, 12.325], [2.042, 4.143, 13.518], [3.09, 10.149, 17.688], [1.874, 8.375, 14.081], [4.679, 5.34, 19.656], [10.171, 9.562, 15.903], [1.833, 1.462, 19.012]]}, "notes_on_the_results": {"known_limit": "Where our DFT code holds a lanthanide's 4f shell in the core, it uses pslibrary's PAW files with an added f projector. That projector was set by agreement with VASP, so a repeat in VASP isn't wholly independent. "}, "run_times": ["melt and quench of 2 cells with the learned potential PET-MAD, 64 runs (164 atoms): 2,226 to 5,604 s each on 4 vCPUs (AMD EPYC, Intel Xeon).", "r²SCAN relaxation in our DFT code, 128 runs (164 atoms): 126 to 999 s each on 16 vCPUs (AMD EPYC, Intel Xeon).", "HSE06 single point in our DFT code, 4 runs (164 atoms): 630 to 1,630 s each on 16 vCPUs (AMD EPYC, Intel Xeon)."]}